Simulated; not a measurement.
{"property": "the formation energy and dipole of a step, from a vicinal face", "crystal": "WSi₂, in the C11b structure", "terrace": "(110)", "step": "the step along [001]", "vicinal_face": "(210)", "PBEsol_sizes_ang": {"terraces' width": 6.8, "step's period": 7.82, "step's height": 2.27}, "series": ["The step along [001] on WSi₂(110), by the terraces' width", "The step along [001] between (110) terraces, on the (210) faces of C11b crystals, by the crystal"], "method": "Plane-wave PAW DFT in VASP 6.6.1, in r²SCAN+rVV10, PBEsol, RPBE and LDA, with the datasets Si and W_sv (made for PBE), a cutoff of 400 eV and 0.3 eV of first-order Methfessel–Paxton smearing, from which the energies are extrapolated to none. In rVV10, b is 11.95. PBEsol relaxed the atoms, keeping their symmetry, until no force passed 0.008 eV/Å, with rough real-space projectors and 16 k-points in the whole zone. Each method's energy is a single point on that structure, stretched to the method's own bulk lattice, on 70 k-points in PBEsol and as dense a mesh in the others. Each slab's energy includes a small correction for the truncation of its Ewald sum. The runs have no spin. There is no spin–orbit, zero-point or thermal term. No reconstruction was tried, though some real faces and edges have one.", "definitions": "A vicinal face is a regular staircase of terraces and steps, each one layer high. The step's energy is the face's energy less that of its terraces, for each period or length of step, so it includes the steps' interaction at this spacing. The terraces' part is read from a straight line through the energies of relaxed flat slabs of 4 to 11 layers, whose single points have 625 k-points, at as many W atoms for the area projected on the terrace. That fit, and the mean that gives the terrace's work function, weight the thicker slabs more. No edge with partly filled rows or swapped atoms was tried. The dipole is the fall in the work function from the flat terrace's, times the face's area for each period of step and the vacuum's permittivity, and is positive with its positive end outward. Each slab was cut from the bulk crystal with a centre of inversion, so that its two faces are alike, and no atom is held. Lengths are in Å, and atoms are listed from the outermost in. Neighbours are those within 3.13 Å as cut. An atom's move and the mean change in its distances to them are from the slab as cut. Its d centre is the mean energy of its filled d states, relative to the Fermi level.", "known_errors": "This method missed our check against 13 measured step energies, some of which are free energies at high temperature. r²SCAN+rVV10's median error was 17% (PBEsol 11%, LDA 14%, RPBE 41%), within our mark of 20%, but only 61% of clearly different pairs came in the right order, where we asked for 80%. Its eight values on Cu, Ag, Pt and Pb were all within 20%, and two on TiN(100) within 31%. On Nb(110) it was five times the measured value, whose surface probably held oxygen. Its dipoles were 28% under the measured one on Cu(111), and 76% under on Pt(111). In PBEsol tests, steps' energies on Cu(111), Cu(100), Ru(0001), Mo(110) and Ir(111) stayed within ±1.5% in slabs 16 to 24 Å thick. Al's were up to 17% higher at 18 Å than at 24 Å with a denser k-mesh and wider smearing, and their dipoles were up to 3.5 times as large, or of the other sign. From 24 to 36 Å, four of Al's then stayed within ±3%, though their dipoles still moved by 10 to 28%. One on Ir(110) varied by ±9% from 18 to 30 Å, one on Pb(100) by ±10% from 18 to 24 Å, and one on Pb(111) by ±13% from 18 to 36 Å. On wide terraces of Cu and Ag, a k-mesh 1.7 times as dense each way moved them by 1 to 3%. Relaxing in each method moved those on Cu, Ru, Mo and TiN(100) by at most 0.5%. None of 13 steps found a lower structure when shaken in a cell twice as long.", "step_energy_meV_per_period": {"r²SCAN+rVV10": 1155, "PBEsol": 1159, "RPBE": 898, "LDA": 1189}, "step_energy_meV_per_ang": {"r²SCAN+rVV10": 148.0, "PBEsol": 148.2, "RPBE": 113.8, "LDA": 152.7}, "agreement": "The methods agree on its sign, and their range is 26% of their mean.", "changes_in_PBEsol's_energy_per_period_in_numerical_checks": {"a slab about 13 Å thick in place of 18": "+51 meV (4%)", "a k-mesh about 1.25 times as coarse each way": "+0 meV (0%)", "the two flat slabs of the nearest thicknesses in place of the line through all": "-16 meV (1%)"}, "trial_with_spin": "In r²SCAN+rVV10, on the relaxation's k-mesh and begun with 1 μB on each transition-metal atom, the thinner slab kept no moment over 0.05 μB.", "vicinal_face's_surface_energy_J_per_m2": {"r²SCAN+rVV10": 2.905, "PBEsol": 2.757, "RPBE": 2.274, "LDA": 2.821}, "vicinal_face's_work_function_eV": {"r²SCAN+rVV10": 4.76, "PBEsol": 4.71, "RPBE": 4.52, "LDA": 4.88}, "step_dipole_debye_per_period": {"r²SCAN+rVV10": -0.681, "PBEsol": -0.489, "RPBE": -0.537, "LDA": -0.474}, "change_in_PBEsol's_dipole_on_the_thinner_slab": "-0.007 debye (1%)", "in_PBEsol": {"missing_neighbours_per_period_beyond_the_terraces'": 6.0, "fall_in_the_step's_energy_by_relaxation_meV_per_period": 127, "slab": {"face": "(210)", "atoms": {"W": 24, "Si": 48}, "thickness_in_the_terrace's_layers": 8.0, "cell_ang": [[7.819, 0.0, 0.0], [0.0, 7.165, 0.0], [0.0, 0.0, 28.5]], "upper_face's_atoms_that_lack_neighbours": ["Si at 7.22 3.11 22.49; 6 neighbours; moved by +0.06 -0.12 +0.00; bonds -0.2%", "Si at 4.50 3.11 22.49; 6 neighbours; moved by -0.06 -0.12 +0.00; bonds -0.2%", "W at 1.95 3.18 22.32; 6 neighbours; moved by +0.00 -0.04 -0.17; bonds -3.4%; d centre -2.20 eV", "Si at 3.23 1.06 21.73; 8 neighbours; moved by -0.03 -0.02 -0.04; bonds -1.0%", "Si at 0.68 1.06 21.73; 8 neighbours; moved by +0.03 -0.02 -0.04; bonds -1.0%", "W at 5.86 1.11 21.63; 8 neighbours; moved by +0.00 +0.03 -0.15; bonds -1.8%; d centre -2.39 eV", "Si at 7.13 6.10 21.12; 8 neighbours; moved by -0.03 +0.01 +0.07; bonds +0.2%", "Si at 4.59 6.10 21.12; 8 neighbours; moved by +0.03 +0.01 +0.07; bonds +0.2%", "W at 1.95 6.09 20.99; 8 neighbours; moved by +0.00 +0.00 -0.07; bonds -1.0%; d centre -2.43 eV"]}}, "terrace's_surface_energy_J_per_m2": {"r²SCAN+rVV10": 2.713, "PBEsol": 2.556, "RPBE": 2.132, "LDA": 2.613}, "terrace's_work_function_eV": {"r²SCAN+rVV10": 4.3, "PBEsol": 4.38, "RPBE": 4.17, "LDA": 4.56}, "bulk_lattices_ang": {"r²SCAN+rVV10": {"a": 3.209, "c": 7.799}, "PBEsol": {"a": 3.204, "c": 7.819}, "RPBE": {"a": 3.242, "c": 7.893}, "LDA": {"a": 3.194, "c": 7.792}}, "run_times": ["r²SCAN+rVV10 fit of a bulk lattice, in VASP (3 atoms): 1,597 s on 16 vCPUs (AMD EPYC).", "PBEsol fit of a bulk lattice, in VASP (3 atoms): 336 s on 16 vCPUs (AMD EPYC).", "RPBE fit of a bulk lattice, in VASP (3 atoms): 430 s on 16 vCPUs (AMD EPYC).", "LDA fit of a bulk lattice, in VASP (3 atoms): 586 s on 16 vCPUs (Intel Xeon).", "PBEsol relaxation of a slab, in VASP, 3 runs (33 to 72 atoms): 431 to 1,231 s each on 32 vCPUs (AMD EPYC).", "r²SCAN+rVV10 single point of a slab, in VASP, 3 runs (33 to 72 atoms): 199 to 5,245 s each on 32 vCPUs (AMD EPYC).", "PBEsol relaxation of a slab, in VASP, 7 runs (12 to 30 atoms): 367 to 2,693 s each on 16 vCPUs (AMD EPYC).", "r²SCAN+rVV10 single point of a slab, in VASP, 7 runs (12 to 30 atoms): 937 to 8,452 s each on 16 vCPUs (AMD EPYC, Intel Xeon).", "PBEsol single point of a slab, in VASP, 4 runs (33 to 72 atoms): 785 to 1,789 s each on 32 vCPUs (AMD EPYC).", "PBEsol single point of a slab, in VASP, 7 runs (12 to 30 atoms): 338 to 1,881 s each on 16 vCPUs (AMD EPYC).", "RPBE single point of a slab, in VASP, 2 runs (33 to 72 atoms): 1,084 to 2,153 s each on 32 vCPUs (AMD EPYC, Intel Xeon).", "RPBE single point of a slab, in VASP, 7 runs (12 to 30 atoms): 368 to 2,678 s each on 16 vCPUs (AMD EPYC, Intel Xeon).", "LDA single point of a slab, in VASP, 2 runs (33 to 72 atoms): 1,251 to 1,688 s each on 32 vCPUs (AMD EPYC).", "LDA single point of a slab, in VASP, 7 runs (12 to 30 atoms): 410 to 2,634 s each on 16 vCPUs (AMD EPYC)."]}